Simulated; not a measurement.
{"formula": "HgCd3S4", "space_group": "P-43m", "property": "point defect", "of": {"defect": "Hg on Cd's site"}, "method": {"name": "HSE06 supercell at one k-point, with the atoms held where r²SCAN+rVV10 left them after a search in PBEsol, and corrected for its size", "program": "VASP 6.6.1, with our DFT code for the band gap and the permittivities, and pydefect 0.10.1 for the correction", "known_error": "This sort of defect wasn't checked systematically, but donors' levels deeper than 0.1 eV were 0.3 eV from measured ones on average, and anion vacancies' 0.5 eV."}, "notes": ["Charges from +2 to −2 were calculated, in a supercell of 48 atoms whose images lie 10.2 Å apart. There, at one mean-value k-point, away from Γ, VASP relaxed 16 defect structures with PBEsol, and then, with r²SCAN+rVV10, the best at each charge that the defect held. A relaxation stops, often at its first step in the second functional, once it is predicted to gain under 4 meV more in the first or 8 meV in the second, and that gain is counted. One that runs out of steps may have up to 50 meV left. The size correction (after Kumagai and Oba) uses a static permittivity of 11.4.", "An electron that might trap itself beside it wasn't sought. This Hg has no valence electron left to give once the defect's charge is 0, so at +2 the further holes are on the host's atoms. Only the nearest neighbours are listed, so longer bonds may be left out.", "The remaining notes are on the crystal's structure and ground state.", "Without spin–orbit coupling, a narrow gap in r²SCAN+rVV10 of a compound of Sb, Te, Hg or Tl can be too wide as well as too narrow."], "caution": "Some of these results are doubtful; see the notes after them.", "values": {"host_band_gap_eV": 1.66, "stable_charges": [2, 0], "further_charges_may_be_stable": true, "transition_levels": [{"charges": "+2/0", "above_valence_band_eV": 0.07, "below_conduction_band_eV": 1.59}]}, "structure": {"cell": {"a": 5.861}, "sites": [["Hg", "1a", 0, 0, 0], ["Cd", "3c", 0, 0.5, 0.5], ["S", "4e", 0.2518, 0.2518, 0.2518]], "relaxed_in": "r²SCAN+rVV10", "starting_structure": "a calculated one from the Alexandria database"}, "ground_state": {"method": "r²SCAN+rVV10", "program": "our DFT code", "energy_above_hull_meV_per_atom": 15, "magnetic_order": "none"}, "notes_on_the_results": {"notes": ["VASP then ran HSE06 on two of the defect's structures and on the perfect cell, with the atoms held. Those are the states that were stable in r²SCAN or might become so, and the hybrid hasn't tested any other charge. The valence-band top is the perfect cell's highest level, moved by r²SCAN's step from its k-point to the true top, and the gap of 1.7 eV is HSE06's by our DFT code. These values leave out spin–orbit coupling, which hardly changes the ground state's gap.", "As the Fermi level rises through the gap, the defect's charge goes from +2 to 0. (+2/0) lies 0.07 eV above the valence-band top and 1.59 eV below the conduction-band bottom. It takes more than one electron at once, and there the charge +1 lies at most 0.07 eV higher (which is what a free hole adds to the charge of 0), so the size of any negative U isn't known. No negative state was found to be stable in the gap.", "Counting from the valence-band top, the study from r²SCAN+rVV10's energies, in the same gap, has no level in the gap.", "At a charge of 0, it has 4 S at 2.55 Å, where Cd had 4 S at 2.53 Å. At a charge of +2, it has 3 S at 2.38 to 2.87 Å, where Cd had 4 S at 2.53 Å (of which 1 S is now 2.93 Å away), and lies 1.0 Å off the site, and 2 S atoms have moved 1.0 Å off their sites, and two S have formed a bond of 2.12 Å.", "That near the valence-band top, and at so high a charge, (+2/0) may not lie in the gap at all, given the error of the correction for the cell's size."]}, "run_times": {"this_property": ["Our DFT code, r²SCAN single point, 2 runs (8 atoms): 5 s (54 k-points) and 10 s (256 k-points) on 4 vCPUs (AMD EPYC).", "Our DFT code, r²SCAN single point with band energies, 3 runs (8 atoms): from 6 s (5×5×5 k-mesh, bands at 4 k-points) to 8 s (54 k-points, bands at 19 k-points) on 4 vCPUs (AMD EPYC), summing to 21 s.", "Our DFT code, HSE06 single point (8 atoms, 5×5×5 k-mesh): 24 s on 16 vCPUs (AMD EPYC).", "Our DFT code, r²SCAN DFPT Γ-point phonons, permittivity and Born charges with their ground state (8 atoms, 108 k-points, 500-point k-mesh for the density and further k-points of its own for the field's response): 48 s on 16 vCPUs (AMD EPYC).", "pydefect, finite-size charge corrections, 16 runs: 2 to 3 s each on 4 vCPUs, summing to 33 s.", "Its runs, timed or not, include those on the perfect crystal, and the semilocal search for the defect's structures."]}}